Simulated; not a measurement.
{"formula": "Sr2PtZrO6", "space_group": "Fm-3m", "property": "elastic stiffness", "method": {"name": "r²SCAN, from the stresses under strains of about 1% with the atoms relaxed, at 0 K", "program": "dft", "known_error": "In our tests of r²SCAN on semiconductors and insulators without moments, the bulk modulus was typically 6% from the measured one (167 crystals), and the shear modulus 4%, mostly too high (57)."}, "notes": ["The constants are the independent ones, in Voigt's notation.", "The first three moduli are a polycrystal's, as Hill's means of Reuss's and Voigt's bounds, and they give the sound speeds and the Debye temperature. The hydrostatic bulk modulus is a single crystal's, in the limit of zero pressure. The minimum conductivity is Cahill's estimate of what vibrations alone would carry in the same solid fully disordered, at high temperature, and isn't the crystal's.", "An elastically stable crystal can still have unstable vibrations.", "The values leave out spin–orbit coupling.", "The remaining notes are on the crystal's structure and ground state.", "In our tests on compounds of Rh, Ir, Pd, Pt or Au with oxygen or a halogen, the gap in r²SCAN was typically 30 to 50% narrower than HSE06's, which may itself be too wide.", "With spin–orbit coupling a gap in r²SCAN is usually too narrow, so it needn't be nearer the real one than the gap without."], "values": {"bulk_modulus_GPa": 181, "shear_modulus_GPa": 91.3, "young_modulus_GPa": 234, "poisson_ratio": 0.28, "elastically_stable": true, "elastic_constants_GPa": {"C11": 375, "C12": 83.9, "C44": 66.2}, "density_g_per_cm3": 7.03, "hydrostatic_bulk_modulus_GPa": 181, "bulk_modulus_bounds_GPa": [181, 181], "shear_modulus_bounds_GPa": [84.7, 97.9], "universal_anisotropy_index": 0.78, "bulk_over_shear_modulus": 1.98, "young_moduli_along_x_y_z_GPa": [344, 344, 344], "linear_compressibilities_along_x_y_z_per_TPa": [1.84, 1.84, 1.84], "longitudinal_sound_speed_km_per_s": 6.56, "transverse_sound_speed_km_per_s": 3.61, "mean_sound_speed_km_per_s": 4.02, "debye_temperature_K": 507, "minimum_lattice_thermal_conductivity_W_per_m_K": 1.4}, "structure": {"cell": {"a": 8.078}, "sites": [["Sr", "8c", 0.25, 0.25, 0.25], ["Pt", "4a", 0, 0, 0], ["Zr", "4b", 0.5, 0.5, 0.5], ["O", "24e", 0.246, 0, 0]], "relaxed_in": "r²SCAN", "starting_structure": "a calculated one from the Alexandria database"}, "ground_state": {"method": "r²SCAN", "program": "dft", "energy_above_hull_meV_per_atom": 0, "magnetic_order": "none"}, "run_times": {"this_property": ["r²SCAN relaxation in a fixed cell for the elastic constants, 2 runs (10 atoms, 5×5×5 k-mesh): 16 s (4 steps) and 16 s (3 steps) on 4 vCPUs (AMD EPYC)."]}}